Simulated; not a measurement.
{"formula": "SrFe2(P2O7)2", "space_group": "P-1", "property": "effective masses", "method": {"name": "r²SCAN+U without spin–orbit coupling or phonons, as the bare bands' conductivity masses, averaged over each edge's carriers at 300 K", "program": "The DFT code and BoltzTraP2 26.3.1"}, "notes": ["A carrier's mass is the harmonic mean over directions.", "The distance to the next band is the least at one k-point, among the states within 0.1 eV of the edge.", "A density-of-states mass is that of one band with both spins which would hold as many carriers.", "The moments are held in their order, which a real crystal may have lost at 300 K. Another order, even of nearly the same energy, can halve or double a heavy mass.", "Values are capped at 50 mₑ. A heavier mass is only rough, and the interpolation's noise can make it far too light.", "These masses can depend strongly on the U, and with the same U two codes differed by a quarter in one of our tests. Real carriers in such a crystal may hop as small polarons, which are left out.", "Coordinates of k are in the reciprocal axes of the conventional cell.", "The remaining notes are on the crystal's structure and ground state.", "In our tests on oxides, the gap in r²SCAN with a U missed measured ones by 0.5 eV on average, and was about as often too wide as too narrow.", "r²SCAN+U can choose the wrong magnetic order, or give one to a crystal that really has none."], "caution": "Some of these results are doubtful; see the notes after them.", "values": {"electron_mass_mₑ": 41, "electron_masses_by_direction_mₑ": {"at 7° from a": 17, "at 7° from the normal to the ac plane": "over 50", "normal to the ab plane": "over 50"}, "electron_density_of_states_mass_mₑ": 13, "effective_density_of_conduction_states_at_300_K_per_cm3": 1.1e+21, "conduction_bottom_at": "zone-boundary point k = (0.5, 0.5, 0.5)", "distance_to_the_next_conduction_band_of_its_spin_eV": 0.05, "distance_to_the_conduction_bottom_of_the_other_spin_eV": 0.15, "hole_mass_mₑ": 6.6, "hole_masses_by_direction_mₑ": {"at 27° from a": 3.3, "at 31° from c": 8.7, "at 31° from the normal to the ac plane": 25}, "hole_density_of_states_mass_mₑ": 5.4, "effective_density_of_valence_states_at_300_K_per_cm3": 3.2e+20, "valence_top_at": "zone-boundary point k = (0.5, 0, 0)", "distance_to_the_next_valence_band_of_its_spin_eV": 0.13, "distance_to_the_valence_top_of_the_other_spin_eV": 0.08}, "structure": {"cell": {"a": 4.815, "b": 7.147, "c": 7.847, "alpha": 89.92, "beta": 87.62, "gamma": 72.84}, "sites": [["Sr", "1a", 0, 0, 0], ["Fe", "1b", 0, 0, 0.5], ["Fe", "1e", 0.5, 0.5, 0], ["P", "2i", 0.0362, 0.3794, 0.2446], ["P", "2i", 0.3815, 0.2307, 0.7012], ["O", "2i", 0.0895, 0.1932, 0.3444], ["O", "2i", 0.1116, 0.6473, 0.9202], ["O", "2i", 0.1793, 0.1008, 0.7077], ["O", "2i", 0.1897, 0.4473, 0.6509], ["O", "2i", 0.313, 0.4331, 0.2084], ["O", "2i", 0.3821, 0.8203, 0.4358], ["O", "2i", 0.4918, 0.2401, 0.8821]], "relaxed_in": "r²SCAN+U (U = 2.5 eV on Fe)", "starting_structure": "a measured one from the Crystallography Open Database"}, "ground_state": {"method": "r²SCAN+U", "program": "dft", "energy_above_hull_meV_per_atom": 0, "magnetic_order": "ferrimagnetic"}, "notes_on_the_results": {"notes": ["Electrons, whose edge lies at the zone-boundary point k = (0.5, 0.5, 0.5): 16.7 mₑ at 7° from a, 76 at 7° from the normal to the ac plane and 2100 normal to the ab plane, with a harmonic mean of 40.8. Their density-of-states mass, that of one band with both spins which would hold as many carriers as all their valleys do, is 12.6 mₑ. At the edge's own wavevector, the next band of its spin lies 0.15 eV higher. Among the states within 0.1 eV of the edge, that vertical distance falls to about 0.05 eV. The other spin's edge lies about 0.15 eV higher.", "The remaining notes are on the crystal's structure and ground state.", "Its opposed Fe moments are equal, as in an antiferromagnet, and it counts as ferrimagnetic only because no symmetry relates their sites."], "on_the_method": {"known_error": "We have no test on magnets or on bands as narrow as its electrons' and holes', whose masses depend strongly on the functional and the U, and whose real carriers often hop as small polarons."}}, "run_times": {"this_property": ["r²SCAN+U single point with band energies, 5 runs (21 atoms, 160 k-points, spin-polarised): from 44 s (bands at 93 k-points) to 1.7 min (bands at 294 k-points) on 16 vCPUs (AMD EPYC), summing to 5.7 min.", "BoltzTraP2, band interpolation and Boltzmann transport (21 atoms, 14 bands, 457 irreducible k-points): 7 s on 4 vCPUs (AMD EPYC).", "Together these used 91 vCPU-minutes."]}}